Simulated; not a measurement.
{"formula": "Y4SnTe2S", "space_group": "Imma", "property": "orbital make-up of the electronic states", "method": {"name": "r²SCAN+rVV10, with Löwdin's projections of the states", "program": "our DFT code", "known_error": "In our tests on 61 crystals, our DFT code and VASP agreed within 0.05 eV on a centre and 1 point on a share nine times in ten, but another choice of orbitals often changes a share by 10 to 60% of itself, and typically moves a centre by 0.1 eV, or by 0.3 for an early metal's d and 0.7 for a metal's p."}, "notes": ["Our DFT code projects the states on free atoms' orbitals, made orthogonal by Löwdin's method, and our own script averages over energy, so counts and shares are approximate.", "A shell's centre is the mean energy of the middle 80% of its filled states, over all its element's atoms, and its marks are the means around their 10% and 90% points. Its count includes its share of the bonds, so a formally empty shell has one too.", "Energies are from the Fermi level, and states are counted down to −17 eV. A shell may have gaps between its marks, so its centre is a mean and needn't be a level. Weight in a distant band can pull a mark far out, and the centre too.", "Densities of states are of both spins, and are converged to about 5%, except beside narrow peaks and in dips. Those at the Fermi level are averaged over about 0.1 eV, so beside a steep edge they take in its tail.", "The rest of the states lies in shells that aren't named, such as most elements' outer s, or in no orbital, as between the atoms. Most metals' empty p shells aren't projected on, so their neighbours' counts and shares take in part of that weight.", "The d shell of Y is wide enough to take in part of the neighbours' states, so its weight in the filled states and at the Fermi level can be too high.", "These states are calculated without spin–orbit coupling, which would split Sn 5p and Te 5p."], "structure": {"cell": {"a": 8.467, "b": 8.566, "c": 12.039}, "sites": [["Y", "8h", 0, 0.0255, 0.7548], ["Y", "8i", 0.2414, 0.25, 0.9879], ["Sn", "4a", 0, 0, 0], ["Te", "4b", 0, 0, 0.5], ["Te", "4c", 0.25, 0.25, 0.25], ["S", "4d", 0.25, 0.25, 0.75]], "relaxed_in": "r²SCAN+rVV10", "starting_structure": "a calculated one from the Alexandria database"}, "values": {"filled_shells": {"Y 4d": {"electrons_per_atom": 2.1, "centre_eV": -3.17, "lower_mark_eV": null, "upper_mark_eV": -0.4}, "Sn 5s": {"electrons_per_atom": 1.3, "centre_eV": -7.72, "lower_mark_eV": -8.1, "upper_mark_eV": -6.1}, "Sn 5p": {"electrons_per_atom": 3.2, "centre_eV": -2.0, "lower_mark_eV": -3.9, "upper_mark_eV": -1.1}, "Te 5s": {"electrons_per_atom": 1.6, "centre_eV": -12.55, "lower_mark_eV": -12.9, "upper_mark_eV": -11.9}, "Te 5p": {"electrons_per_atom": 4.5, "centre_eV": -4.19, "lower_mark_eV": -5.4, "upper_mark_eV": -2.9}, "S 3p": {"electrons_per_atom": 4.7, "centre_eV": -5.25, "lower_mark_eV": -5.9, "upper_mark_eV": -4.2}}, "states_at_the_fermi_level_per_eV_per_atom": 0.38, "mean_states_per_eV_per_atom_in_ranges_from_the_fermi_level": {"−1.5 to 0 eV": 0.28, "−0.3 to 0 eV": 0.38, "0 to 0.3 eV": 0.36, "0 to 1.5 eV": 0.56}, "shares_at_the_fermi_level_percent": {"Y 4d": 81, "Te 5p": 5, "Sn 5p": 5, "S 3p": 1, "the rest": 7}, "states_at_the_fermi_level_per_eV_per_atom_of_its_element": {"Y 4d": 0.61, "Sn 5s": 0.004, "Sn 5p": 0.14, "Te 5s": 0.006, "Te 5p": 0.083, "S 3p": 0.043}}, "ground_state": {"method": "r²SCAN+rVV10", "program": "our DFT code", "energy_above_hull_meV_per_atom": 51, "magnetic_order": "none"}, "notes_on_the_results": {"notes": ["Part of Y 4d lies far down, among the s bands, which pull its lower mark down to −8.5 eV, so that isn't given as a value.", "Within 1.5 eV of the Fermi level the density of states, per eV and atom and averaged over about 0.1 eV, is highest (0.97) at the upper end of that range. Within 1.5 eV of the Fermi level it is lowest (0.13) at −0.85 eV."]}, "run_times": {"this_property": ["Our DFT code, r²SCAN+rVV10 single point with density of states (16 atoms, 6×6×6 k-mesh, 11×11×11 k-mesh for the density of states): 2.5 min on 16 vCPUs (Intel Xeon)."]}}